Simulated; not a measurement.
{"material": "amorphous SiO₂/largely crystalline HfO₂ with an oxide layer of 75% Lu and 25% Ga", "family": "dipole layers between amorphous silica and largely crystalline hafnia", "design": {"dopant": "Ga", "codopant": "Lu", "share": 75}, "added_cations_1e14_per_cm2": {"Ga": 1.81, "Lu": 5.44}, "method": "Learned potentials made this structure. NEP89 quenched the two films, and PET-MAD relaxed them, and then, with every mass set to 25 u, melted the middle of the stack at 5000 K, held it at 3200 K for 4.5 ps, cooled it to 1400 K in 9 ps and then to 100 K, and relaxed it. r²SCAN at 500 eV (PAW, Γ point, dipole correction) then relaxed it for up to 12 steps, towards 0.12 eV/Å. Atoms tagged 0 stayed where the potentials put them, and those tagged 2 moved as one body. The undoped stacks' and crystalline oxides' values were calculated beforehand in the DFT code, with the same PAW files. A threshold shift is the vacuum step of a blank, which is the same stack with a layer of HfO₂, less this stack's.", "check_against_measurements": "This method missed its check: for six elements, differences between mean shifts were 0.32 V off, where 0.25 was allowed and predicting no change gives 0.44. That supports a large change's direction, and not its size. The other quantities are unchecked. No measured shift was compared for Ga. No measured shift was compared for Lu.", "limits": "There is no silicon channel, gate metal or fixed charge, and the layer was put at the interface by hand. The potentials have no explicit long-range electrostatics. PET-MAD's energies favour large dipoles more than r²SCAN's do, so it probably exaggerates differences between layers. The slab's free faces can set its gap. The melt's height is fixed by an assumed volume for each oxide, which the added thickness mostly repeats.", "note": "This is one small glass. Its step scatters from glass to glass by 0.6 to 1.2 V, depending on the layer, so only the mean of many is a prediction. A state's shares are as the DFT code divides it among the atoms, and another division would give other shares.", "zero_of_the_shifts": "The blank only adds HfO₂ to HfO₂, which should shift nothing, yet its vacuum step lies 0.26 ± 0.05 V from that of the stack with no layer, for an unknown cause. So the zero of these shifts is unsure by about that much, and those from the blank were mostly more negative than the measured ones. This layer's mean shift is negative from the blank and positive from the stack with no layer, so the calculation doesn't show which way it moves a threshold.", "threshold_shift_of_all_cells_V": {"mean": -0.138, "standard_error": 0.07, "cells": 128, "mean_from_the_stack_with_no_layer": 0.127}, "r2SCAN": {"vacuum_step_hafnia_less_silica_eV": -2.889, "slab_gap_eV": 3.474, "highest_filled_state_shares": {"Si": 0.03, "O": 0.89, "Hf": 0.0, "Lu": 0.08, "Ga": 0.0}, "lowest_empty_state_shares": {"Si": 0.0, "O": 0.4, "Hf": 0.6, "Lu": 0.0, "Ga": 0.0}, "threshold_shift_V": 0.867, "largest_force_left_eV_per_angstrom": 0.103, "dopants": {"Ga": {"effective_coordination_number": 4.28, "oxygen_bond_angstrom": 1.876, "share_of_its_oxygens_on_Si": 0.56, "share_of_its_oxygens_on_Hf": 0.44}, "Lu": {"effective_coordination_number": 4.96, "oxygen_bond_angstrom": 2.174, "share_of_its_oxygens_on_Si": 0.65, "share_of_its_oxygens_on_Hf": 0.31}}, "Si_O_Si_bridges": 40, "oxygens_on_one_Si": 16, "O_O_bonds": 0}, "structure_from_the_learned_potentials": {"cell_angstrom": [10.5, 10.5, 29.0], "elements": "Si O Si O Si O Si Si O O O Si O Si O O O Si O O O O Si O Si O O O O Si O O O O O O Si Si Si Si Si O O O O O Si O O O O O O O O O Si O O O Si Si O O O Si O Si O O Si Si O O Hf Hf O O Hf O Hf O O O O Hf Hf O Hf O Hf O O Hf O O O O O Hf O Hf O O O O Hf O O O O Hf O O Hf O O Hf Hf O O Hf O Hf Hf O Hf O O O Hf O O O Hf O O O O O O Hf Hf O Lu O Ga Ga O O O O O O Lu O O O Lu Lu O Lu O Lu", "tags": "01010000111111011111110110011001001011101000011110000010000101001101001012122112212112211222111221112121111122121111221112221212122122122212122211111111111111111111", "positions_angstrom": [[3.743, 9.258, 7.333], [4.676, 3.521, 14.008], [0.996, 9.025, 6.492], [2.52, 2.16, 13.078], [5.669, 6.847, 7.499], [3.729, 0.395, 7.546], [1.188, 6.043, 6.172], [9.689, 3.949, 5.941], [7.173, 1.829, 15.439], [1.281, 7.073, 13.845], [8.114, 3.434, 13.646], [8.749, 1.44, 9.392], [1.424, 7.735, 10.435], [10.365, 10.367, 13.946], [6.398, 7.084, 8.924], [6.754, 6.42, 18.0], [4.663, 0.853, 13.704], [4.804, 4.826, 14.945], [0.203, 4.844, 10.061], [9.386, 0.403, 10.511], [5.57, 3.54, 10.931], [0.69, 2.162, 11.26], [3.985, 4.706, 6.294], [9.537, 6.637, 12.731], [3.787, 2.156, 14.024], [5.349, 4.508, 5.368], [6.988, 3.467, 7.201], [3.066, 2.762, 10.549], [8.583, 2.841, 10.114], [10.188, 5.199, 8.606], [9.614, 4.097, 7.568], [9.225, 0.998, 14.017], [8.946, 6.193, 8.891], [3.477, 3.138, 6.532], [4.361, 6.229, 14.308], [4.702, 2.614, 8.614], [5.595, 0.452, 12.377], [7.982, 6.975, 12.249], [2.006, 2.981, 11.741], [4.295, 1.884, 7.229], [4.619, 2.477, 10.246], [2.595, 9.152, 6.184], [4.532, 5.652, 7.544], [8.241, 4.316, 5.235], [0.747, 9.041, 8.102], [1.909, 4.479, 12.25], [10.23, 7.425, 14.075], [7.534, 5.73, 11.17], [8.035, 7.957, 10.911], [8.18, 1.117, 6.197], [0.695, 7.567, 5.825], [9.844, 1.242, 8.206], [0.072, 10.287, 6.003], [0.232, 5.026, 5.354], [1.552, 10.36, 10.128], [2.716, 5.594, 5.768], [6.854, 4.629, 6.05], [5.634, 1.477, 6.417], [7.288, 1.22, 8.608], [4.998, 1.006, 10.97], [9.772, 1.103, 6.555], [7.886, 1.872, 13.962], [5.046, 8.304, 6.996], [3.22, 8.6, 8.726], [6.248, 4.846, 15.714], [7.733, 6.759, 9.789], [6.85, 6.189, 6.56], [1.733, 8.896, 9.405], [0.929, 5.877, 7.783], [10.278, 2.436, 5.757], [0.429, 0.569, 11.06], [7.044, 1.832, 7.112], [0.614, 10.402, 12.525], [3.026, 3.065, 21.752], [5.516, 1.329, 18.496], [1.777, 6.557, 23.338], [5.88, 4.812, 23.762], [3.724, 4.719, 16.183], [2.881, 10.001, 19.647], [0.63, 4.808, 23.765], [1.778, 3.059, 23.338], [4.19, 1.25, 20.068], [8.275, 3.059, 21.752], [6.914, 1.4, 19.914], [9.383, 4.841, 19.994], [9.689, 8.307, 22.234], [7.027, 3.06, 23.339], [3.251, 1.923, 15.561], [2.76, 3.02, 19.623], [0.633, 8.308, 23.759], [4.44, 8.311, 22.234], [5.554, 10.061, 21.949], [1.658, 4.726, 19.226], [5.409, 4.838, 18.447], [1.818, 2.32, 17.818], [0.632, 1.31, 23.761], [8.274, 6.562, 21.752], [1.619, 1.254, 20.021], [6.969, 1.356, 12.676], [5.587, 8.335, 18.106], [3.073, 4.813, 23.71], [8.047, 6.519, 19.656], [0.303, 6.556, 21.949], [6.767, 3.06, 17.934], [6.914, 8.282, 19.689], [4.171, 8.374, 19.974], [8.014, 10.062, 19.641], [9.406, 8.311, 20.123], [0.305, 3.06, 21.948], [3.024, 10.059, 21.751], [9.486, 10.053, 18.206], [9.69, 4.808, 22.235], [4.259, 3.06, 18.211], [6.83, 4.755, 19.88], [0.236, 1.198, 18.562], [8.712, 4.679, 16.648], [8.324, 1.313, 23.71], [1.776, 10.058, 23.336], [0.196, 8.344, 18.508], [4.143, 10.199, 17.96], [6.646, 10.181, 18.095], [9.69, 1.31, 22.234], [5.882, 1.31, 23.764], [7.026, 6.56, 23.337], [8.165, 3.109, 19.634], [3.074, 8.31, 23.709], [2.77, 6.558, 19.508], [3.074, 1.311, 23.704], [1.51, 6.921, 17.728], [8.321, 4.811, 23.707], [4.44, 4.811, 22.235], [9.412, 6.738, 18.128], [8.325, 8.31, 23.71], [8.274, 10.061, 21.753], [10.43, 4.923, 17.784], [5.554, 3.06, 21.95], [3.025, 6.56, 21.752], [5.883, 8.312, 23.761], [9.718, 2.947, 18.224], [0.301, 10.059, 21.948], [1.621, 8.273, 19.924], [4.442, 1.31, 22.233], [7.028, 10.06, 23.339], [5.553, 6.562, 21.947], [0.912, 6.102, 11.532], [6.218, 8.162, 16.181], [2.487, 3.361, 16.475], [7.489, 3.438, 16.174], [1.5, 9.991, 18.016], [9.395, 1.297, 20.122], [7.144, 7.067, 13.614], [1.142, 4.595, 16.243], [3.404, 8.539, 15.468], [9.627, 8.914, 13.923], [7.745, 6.564, 15.961], [4.24, 6.587, 18.114], [4.105, 4.844, 20.061], [5.721, 9.388, 12.594], [2.422, 6.603, 15.611], [2.649, 10.339, 16.164], [0.839, 10.477, 15.214], [7.469, 3.596, 11.592], [9.761, 6.922, 15.509], [5.249, 8.204, 14.266]]}, "structure_after_r2SCAN": {"cell_angstrom": [10.5, 10.5, 29.0], "elements": "Si O Si O Si O Si Si O O O Si O Si O O O Si O O O O Si O Si O O O O Si O O O O O O Si Si Si Si Si O O O O O Si O O O O O O O O O Si O O O Si Si O O O Si O Si O O Si Si O O Hf Hf O O Hf O Hf O O O O Hf Hf O Hf O Hf O O Hf O O O O O Hf O Hf O O O O Hf O O O O Hf O O Hf O O Hf Hf O O Hf O Hf Hf O Hf O O O Hf O O O Hf O O O O O O Hf Hf O Lu O Ga Ga O O O O O O Lu O O O Lu Lu O Lu O Lu", "tags": "01010000111111011111110110011001001011101000011110000010000101001101001012122112212112211222111221112121111122121111221112221212122122122212122211111111111111111111", "positions_angstrom": [[3.743, 9.258, 7.333], [4.662, 3.31, 13.761], [0.996, 9.025, 6.492], [2.514, 1.954, 12.863], [5.669, 6.847, 7.499], [3.729, 0.395, 7.546], [1.188, 6.043, 6.172], [9.689, 3.949, 5.941], [6.857, 1.568, 15.31], [1.196, 7.001, 13.702], [7.854, 3.228, 13.738], [8.739, 1.412, 9.38], [1.424, 7.698, 10.416], [10.199, 10.26, 13.864], [6.398, 7.084, 8.924], [6.465, 6.334, 17.707], [4.6, 0.598, 13.544], [4.639, 4.668, 14.639], [0.192, 4.797, 10.054], [9.34, 0.323, 10.468], [5.494, 3.47, 10.961], [0.607, 2.1, 11.196], [3.985, 4.706, 6.294], [9.458, 6.486, 12.648], [3.769, 1.947, 13.811], [5.349, 4.508, 5.368], [6.988, 3.467, 7.201], [2.974, 2.838, 10.44], [8.567, 2.793, 10.152], [10.188, 5.199, 8.606], [9.614, 4.097, 7.568], [9.003, 0.824, 13.926], [8.946, 6.193, 8.891], [3.477, 3.138, 6.532], [4.226, 6.073, 13.994], [4.702, 2.614, 8.614], [5.482, 0.278, 12.153], [7.928, 6.905, 12.166], [1.927, 2.912, 11.658], [4.295, 1.884, 7.229], [4.523, 2.467, 10.209], [2.595, 9.152, 6.184], [4.532, 5.652, 7.544], [8.241, 4.316, 5.235], [0.747, 9.041, 8.102], [1.823, 4.35, 12.326], [10.143, 7.293, 13.959], [7.456, 5.685, 11.096], [8.049, 7.923, 10.885], [8.18, 1.117, 6.197], [0.695, 7.567, 5.825], [9.844, 1.242, 8.206], [0.072, 10.287, 6.003], [0.232, 5.026, 5.354], [1.549, 10.318, 10.143], [2.716, 5.594, 5.768], [6.854, 4.629, 6.05], [5.634, 1.477, 6.417], [7.288, 1.22, 8.608], [4.816, 0.948, 10.846], [9.772, 1.103, 6.555], [7.627, 1.607, 13.873], [5.046, 8.304, 6.996], [3.22, 8.6, 8.726], [6.027, 4.756, 15.501], [7.726, 6.748, 9.753], [6.85, 6.189, 6.56], [1.734, 8.87, 9.393], [0.929, 5.877, 7.783], [10.278, 2.436, 5.757], [0.375, 0.503, 11.017], [7.044, 1.832, 7.112], [0.515, 10.343, 12.493], [2.798, 2.932, 21.376], [5.335, 1.222, 18.119], [1.549, 6.424, 22.962], [5.652, 4.678, 23.386], [3.501, 4.514, 15.806], [2.66, 9.858, 19.291], [0.402, 4.675, 23.388], [1.549, 2.926, 22.962], [3.982, 1.111, 19.698], [8.047, 2.926, 21.376], [6.709, 1.286, 19.544], [9.167, 4.727, 19.628], [9.461, 8.174, 21.858], [6.799, 2.926, 22.962], [3.198, 1.751, 15.33], [2.544, 2.858, 19.241], [0.405, 8.175, 23.382], [4.211, 8.178, 21.858], [5.326, 9.928, 21.572], [1.444, 4.554, 18.873], [5.204, 4.697, 18.066], [1.651, 2.124, 17.438], [0.404, 1.177, 23.385], [8.046, 6.429, 21.375], [1.39, 1.107, 19.644], [6.845, 1.184, 12.492], [5.35, 8.224, 17.784], [2.845, 4.68, 23.334], [7.787, 6.393, 19.315], [0.075, 6.423, 21.572], [6.576, 2.952, 17.588], [6.69, 8.178, 19.36], [3.952, 8.212, 19.608], [7.804, 9.944, 19.263], [9.189, 8.2, 19.77], [0.077, 2.927, 21.572], [2.796, 9.926, 21.374], [9.265, 9.904, 17.821], [9.462, 4.674, 21.859], [4.065, 2.932, 17.872], [6.617, 4.616, 19.514], [0.025, 1.051, 18.151], [8.475, 4.561, 16.37], [8.096, 1.18, 23.334], [1.548, 9.925, 22.959], [-0.037, 8.206, 18.166], [3.944, 10.056, 17.631], [6.433, 10.048, 17.752], [9.462, 1.177, 21.858], [5.654, 1.176, 23.387], [6.798, 6.427, 22.961], [7.976, 2.988, 19.235], [2.846, 8.177, 23.332], [2.538, 6.39, 19.145], [2.846, 1.178, 23.327], [1.219, 6.705, 17.429], [8.093, 4.678, 23.33], [4.211, 4.678, 21.859], [9.11, 6.65, 17.79], [8.097, 8.177, 23.334], [8.046, 9.928, 21.376], [10.215, 4.847, 17.401], [5.325, 2.927, 21.573], [2.796, 6.427, 21.375], [5.654, 8.179, 23.385], [9.562, 2.825, 17.864], [0.073, 9.926, 21.572], [1.402, 8.115, 19.577], [4.214, 1.176, 21.856], [6.8, 9.927, 22.963], [5.325, 6.429, 21.571], [0.945, 6.039, 11.509], [6.025, 8.07, 15.887], [2.235, 3.173, 16.07], [7.291, 3.323, 15.753], [1.308, 9.81, 17.691], [9.189, 1.156, 19.731], [7.061, 6.976, 13.512], [0.929, 4.427, 15.892], [3.25, 8.384, 15.226], [9.525, 8.776, 13.831], [7.58, 6.497, 15.758], [3.933, 6.444, 17.669], [3.9, 4.735, 19.69], [5.63, 9.209, 12.275], [2.331, 6.437, 15.45], [2.527, 10.204, 15.891], [0.608, 10.453, 15.164], [7.398, 3.543, 11.578], [9.682, 6.755, 15.377], [5.069, 8.073, 13.982]]}, "run_times": ["melt and quench of 2 cells with the learned potential PET-MAD, 64 runs (164 atoms): 2,304 to 6,166 s each on 4 vCPUs (AMD EPYC, Intel Xeon).", "r²SCAN relaxation, 128 runs (164 atoms): 111 to 1,505 s each on 16 vCPUs (AMD EPYC, Intel Xeon).", "HSE06 single point, 4 runs (164 atoms): 470 to 1,416 s each on 16 vCPUs (AMD EPYC, Intel Xeon)."]}